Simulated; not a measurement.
{"formula": "Cs2ZrF6", "space_group": "P-3m1", "property": "point defect", "of": {"defect": "interstitial H"}, "method": {"name": "DD-RSH-CAM supercell at one k-point, with the atoms held where r²SCAN left them after a search in PBEsol, and corrected for its size", "program": "VASP 6.6.1, with our DFT code for the band gap and the permittivities, and pydefect 0.10.1 for the correction", "known_error": "Hydrogen's levels were 0.13 eV from measured ones on average in eight semiconductors, though in wide gaps it came out deep where a shallow state is also seen."}, "notes": ["Charges from +1 to −1 were calculated, in a supercell of 54 atoms whose images lie 10.0 Å apart. There, at one mean-value k-point, away from Γ, VASP relaxed ten defect structures with PBEsol, and then, with r²SCAN, the best at each charge that the defect held. A relaxation stops, often at its first step in the second functional, once it is predicted to gain under 4 meV more in the first or 8 meV in the second, and that gain is counted. One that runs out of steps may have up to 50 meV left. The size correction (after Kumagai and Oba) uses a static permittivity of 7.5 to 7.6 by axis.", "VASP then ran DD-RSH-CAM on three of the defect's structures and on the perfect cell, with the atoms held. Those are the states that were stable in r²SCAN or might become so, and the hybrid hasn't tested any other charge. The valence-band top is the perfect cell's highest level, moved by r²SCAN's step from its k-point to the true top, and the gap of 13.3 eV is DD-RSH-CAM's by our DFT code. DD-RSH-CAM's share of exact exchange falls from 100% at short range to 44% at long range, which is the inverse of the crystal's electronic permittivity, and is half way between at 0.4 Å. Where a band edge is made of d levels whose shell isn't full, DD-RSH-CAM's gap can be far too wide: by 1 to 3 eV in the monoxides from MnO to NiO (Liu et al., 2020, J. Phys.: Condens. Matter 32, 015502). In our tests it is 0.7 eV too wide in TiO₂, whose shell is empty, and in LiCoO₂, whose cobalt has no moment, it is 6.5 eV where HSE06 gives 4.2.", "Only its likeliest places were calculated, so a lower one may have been missed. Only the nearest neighbours are listed, so longer bonds may be left out.", "The remaining notes are on the crystal's structure and ground state.", "The gap of a halide in r²SCAN is typically 25 to 35% too narrow, by our tests."], "caution": "Some of these results are doubtful; see the notes after them.", "structure": {"cell": {"a": 6.4, "c": 4.977}, "sites": [["Cs", "2d", "1/3", "2/3", 0.3023], ["Zr", "1a", 0, 0, 0], ["F", "6i", 0.1521, 0.8479, 0.7771]], "relaxed_in": "r²SCAN", "starting_structure": "a measured one from the Crystallography Open Database"}, "values": {"host_band_gap_eV": 13.3, "stable_charges": [1, -1], "transition_levels": [{"charges": "+1/-1", "above_valence_band_eV": 9.21, "below_conduction_band_eV": 4.09}]}, "ground_state": {"method": "r²SCAN", "program": "our DFT code", "energy_above_hull_meV_per_atom": 0, "magnetic_order": "none"}, "notes_on_the_results": {"notes": ["As the Fermi level rises through the gap, the defect's charge goes from +1 to −1. (+1/−1) lies 9.21 eV above the valence-band top and 4.09 eV below the conduction-band bottom. It takes more than one electron at once (negative U), and there the charge 0 lies 1.19 eV higher.", "Counting from the valence-band top, the study from r²SCAN's energies, in HSE06's gap of 9.2 eV, has (+1/−1) at 6.20 eV. That puts (+1/−1) 3.02 eV below HSE06's conduction-band bottom.", "At a charge of +1, it has 2 F at 1.12 to 1.17 Å. At a charge of −1, it has 2 Zr at 2.01 Å and 6 F at 2.39 Å.", "At a charge of +1, DD-RSH-CAM leaves a force of 1.0 eV/Å, net of any in the perfect cell, on an atom, so that state might gain up to some tenths of an eV by relaxing.", "The remaining notes are on the crystal's structure and ground state.", "Learned potentials relaxed some other structures of this formula and put them higher, and DFT didn't calculate them, so one may still be lower."]}, "run_times": {"this_property": ["Our DFT code, r²SCAN DFPT permittivity and Born charges with their ground state (9 atoms, 60 k-points, further k-points of its own for the field's response): 12 s on 4 vCPUs (AMD EPYC).", "Our DFT code, RPA@r²SCAN dielectric matrix at one q-point with its ground state (9 atoms, 9 k-points, 736 empty bands, 150 eV screening cutoff): 14 s on 16 vCPUs (Intel Xeon).", "Our DFT code, DD-RSH-CAM single point (9 atoms, 36 k-points): 21 s on 16 vCPUs (Intel Xeon).", "Our DFT code, DD-RSH-CAM's screened stand-in single point with band energies (9 atoms, 36 k-points, bands at 2 k-points): 30 s on 16 vCPUs (Intel Xeon).", "Our DFT code, r²SCAN single point (9 atoms, 60 k-points): 10 s on 4 vCPUs (Intel Xeon).", "Our DFT code, HSE06 single point with band energies (9 atoms, 36 k-points, bands at 2 k-points): 24 s on 16 vCPUs (Intel Xeon).", "Our DFT code, r²SCAN single point with band energies (9 atoms, 150 k-points, bands at 4 k-points): 12 s on 4 vCPUs (Intel Xeon).", "Our DFT code, r²SCAN DFPT Γ-point phonons, permittivity and Born charges with their ground state (9 atoms, 60 k-points, further k-points of its own for the field's response): 15 s on 16 vCPUs (AMD EPYC).", "pydefect, finite-size charge corrections, 12 runs: 2 s each on 4 vCPUs (Intel Xeon), summing to 24 s.", "Its runs, timed or not, include those on the perfect crystal, and the semilocal search for the defect's structures."]}}